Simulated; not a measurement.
{"formula": "Sr2Pd4Ga3Ge", "space_group": "P-4m2", "property": "optical response and colour of a metal", "method": {"name": "r²SCAN", "program": "dft", "known_error": "In our tests on 21 metals, its reflectance near 633 nm missed the measured one by 4 percentage points in the median, but by 19 to 28 in copper, TiN and AuAl₂, and in an earlier test by 38 in VN."}, "notes": ["The spectrum is that of independent particles, without local fields or spin–orbit coupling. The free electrons' damping isn't calculated, but taken as 0.1 eV. The transitions between bands are smeared by 0.1 eV, and their lifetimes, which would smooth peaks and dips, are left out.", "A reflectance is a flat surface's at normal incidence, and the colour is that of its mirror reflection in daylight. They and ε are means over polarisations. The film is free-standing and has that mean ε, and the sunlight is AM1.5G. The sphere is far smaller than the wavelength, and a value for a range is a mean over photon energy.", "The lowest plasmon is taken as the first energy at which ε₁ rises through zero with an ε₂ under 2, or under 5 if that zero is sharp. The strongest peak of energy loss can lie far higher. Over 8 eV ε₁ often grazes zero, so the plasmon can be many eV wide, and another zero could have counted. Its energy hasn't been tested against measurement."], "values": {"unscreened_plasma_energy_of_free_electrons_eV": 4.65, "least_unscreened_plasma_energy_over_polarisations_eV": 3.17, "polarisation_of_plasmon_and_onset": "across c", "lowest_plasmon_eV": 11.83, "interband_onset_eV": null, "reflectance_percent": {"450 nm": 54, "550 nm": 71, "633 nm": 74, "650 nm": 75}, "permittivity_at_633_nm": {"ε1": -13, "ε2": 10}, "interband_ε2": {"0.5 eV": 98, "0.75 eV": 58, "1 eV": 42, "1.25 eV": 28, "1.5 eV": 21, "2 eV": 9.6, "3 eV": 5.1, "5 eV": 5.2}, "plasmonic_quality_−ε1/ε2_at_633_nm": 1.3, "colour_CIELAB": {"L*": 87, "a*": -3, "b*": 13, "C*": 14}, "sunlight_absorbed_by_an_opaque_piece_percent": 28, "daylight_through_a_10_nm_film_percent": 41, "width_of_hyperbolic_range_eV": 0.0, "absorption_of_a_small_sphere_in_water_um2_per_um3": {"400 to 700 nm": 35, "700 to 1350 nm": 3.5}, "mean_interband_ε2_from_800_to_2500_nm": 45}, "structure": {"cell": {"a": 4.464, "c": 9.989}, "sites": [["Sr", "2g", 0, 0.5, 0.2485], ["Pd", "1a", 0, 0, 0], ["Pd", "1b", 0.5, 0.5, 0], ["Pd", "2g", 0, 0.5, 0.6256], ["Ga", "1c", 0.5, 0.5, 0.5], ["Ga", "2g", 0, 0.5, 0.8802], ["Ge", "1d", 0, 0, 0.5]], "relaxed_in": "r²SCAN", "starting_structure": "a calculated one from the Alexandria database"}, "ground_state": {"method": "r²SCAN", "program": "dft", "energy_above_hull_meV_per_atom": 44, "magnetic_order": "none"}, "notes_on_the_results": {"notes": ["The free electrons' plasma energy is 4.65 eV (5.2 across c and 3.2 along c). The plasmon is given for light polarised across c, where the crystal conducts best. That polarisation's ε₁ first rises through zero at 4.33 eV, but with an ε₂ of 4.2 that is too damped to count as a plasmon. With such a loss a zero counts only if its width is under a fifth of its energy, and this one's width is 3.90 eV. The lowest zero that is sharp, or has little loss, is the plasmon at 11.83 eV.", "Up to 8 eV, the mean ε₂ of the transitions between bands has a local peak of 5.7 at 5.2 eV. For light polarised across c, the ε₂ of the transitions between bands is already over 1 at 0.3 eV, the lowest energy that is looked at, so no onset is given. A clear window, in which it stays under 1 just above the plasmon, is looked for only where the plasmon lies under 5 eV.", "The absorption of a small sphere of it in water has no strong, clear peak between 0.5 and 5 eV. The sphere's plasmon needs ε₁ near −3.5 and a small ε₂.", "From 5.21 eV to 6.19 eV, ε₁ is negative for one polarisation and positive for another, and that is the widest of several such stretches. But to count as hyperbolic it has to be larger in size than ε₂ in both, and no such range is 0.05 eV wide. Within that stretch it comes nearest at 5.31 eV, where ε is 0.46 + 5.1i across c and −0.55 + 6.3i along c."]}, "run_times": {"this_property": ["r²SCAN single point with independent-particle optics (10 atoms, 294 k-points, 147-point k-mesh for the optics, 164 bands, k·p interpolation between the k-points): 2.5 min on 4 vCPUs (AMD EPYC)."]}}